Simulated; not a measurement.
{"formula": "LaU2O7", "space_group": "P2_1/m", "property": "relaxed structure and formation energy", "method": {"name": "r²SCAN+U (U = 1 eV on uranium)", "program": "our DFT code", "known_error": "On oxides and halides of Ce and uranium in our tests, it missed measured formation enthalpies by 0.04 eV per atom on average."}, "notes": ["A learned potential took the relaxation's first steps, and DFT finished it. No distortion of lower symmetry was looked for, except any that an order of spins or orbitals brings, so the crystal may be unstable against one.", "The values with spin–orbit coupling rest on a further run, with no atom moved and the spins started along c. All the others leave it out.", "The hull is built from a list of measured and predicted phases of these elements, in the same method. Most of those were relaxed by a learned potential and then loosely by DFT, which in a few left the potential's cell as it was.", "The energies of the metals with a U, and of O₂, F₂ and Cl₂, each have a shift that is fitted to measured formation enthalpies.", "A label such as U1 counts that element's sites, in the structure's order.", "The moments on uranium are the spins alone, without the orbital moment, which opposes the spin and is usually as large or larger. The real moments on uranium, and their order, may be quite different, or they may vanish.", "Uranium has no stable isotope, so this crystal is radioactive.", "The formation energy isn't corrected for spin–orbit coupling.", "In our tests on UO₂, CeO₂ and CeF₃, the gap in r²SCAN+U was about 1 to 3 eV too narrow (against the measured gaps in Chen and Kaltsoyannis, J. Phys. Chem. C 126, 11426, 2022; Lukens et al., Chemical Science, 2023; and Itoh et al., Journal of Luminescence, 2009).", "With spin–orbit coupling a gap in r²SCAN+U is usually too narrow, so it needn't be nearer the real one than the gap without.", "r²SCAN+U can choose the wrong magnetic order, or give one to a crystal that really has none.", "With a U, an order of the f orbitals can distort a crystal far more than it really does."], "caution": "Some of these results are doubtful; see the notes after them.", "structure": {"cell": {"a": 6.836, "b": 3.816, "c": 10.65, "beta": 101.46}, "sites": [["La", "2e", 0.2486, 0.25, 0.0002], ["U", "2e", 0.6788, 0.25, 0.3015], ["U", "2e", 0.8196, 0.25, 0.6968], ["O", "2e", 0.0204, 0.25, 0.3334], ["O", "2e", 0.1837, 0.25, 0.7613], ["O", "2e", 0.334, 0.25, 0.2451], ["O", "2e", 0.4641, 0.25, 0.6553], ["O", "2e", 0.6089, 0.25, 0.0982], ["O", "2e", 0.7549, 0.25, 0.4938], ["O", "2e", 0.8881, 0.25, 0.9039]], "relaxed_in": "r²SCAN+U (U = 1 eV on uranium)", "before_relaxation": {"source": "a calculated one from the Alexandria database", "space_group": "R-3m", "cell": {"a": 3.876, "c": 31.516}, "sites": [["La", "3a", 0, 0, 0], ["U", "6c", 0, 0, 0.4342], ["O", "3b", 0, 0, 0.5], ["O", "6c", 0, 0, 0.0805], ["O", "6c", 0, 0, 0.2196], ["O", "6c", 0, 0, 0.3656]]}}, "values": {"formation_energy_eV_per_atom": -3.477, "energy_above_hull_meV_per_atom": 49, "band_gap_eV": 0.88, "gap_is_direct": false, "least_direct_gap_eV": 1.08, "density_g_per_cm3": 8.87, "volume_Å3_per_atom": 13.61, "magnetic_order": "ferromagnetic", "kind_of_order_is_decided_in_this_method": true, "net_moment_μB_per_formula_unit": 1.0, "band_gap_with_spin_orbit_eV": 0.6, "dimensions_of_bonding": 3, "is_polar": false, "nearest_neighbours_Å": {"U–O": 2.01, "La–O": 2.44}, "neighbours": {"La": "8 O at 2.44 to 2.56 Å [LaO₈ cube]", "U1": "8 O at 2.01 to 2.31 Å [distorted UO₈ cube]", "U2": "8 O at 2.12 to 2.45 Å [distorted UO₈ cube]", "O1 and O4": "3 U at 2.23 to 2.38 Å", "O2 and O3": "3 U at 2.28 to 2.45 Å and 1 La at 2.49 to 2.56 Å", "O5 and O7": "1 U at 2.12 to 2.16 Å and 3 La at 2.44 to 2.48 Å", "O6": "2 U at 2.01 and 2.12 Å (177° apart)"}, "shortest_distances_of_other_pairs_Å": {"La–La": 3.82, "U–U": 3.82, "La–U": 3.85}, "lowest_mixture_of_other_formulas": [{"formula": "La2U3O12", "space_group": "C2/m", "share_of_atoms": 0.472, "formation_energy_eV_per_atom": -3.458, "structure_is_from": "our own calculations"}, {"formula": "LaUO4", "space_group": "R-3m", "share_of_atoms": 0.267, "formation_energy_eV_per_atom": -3.758, "structure_is_from": "the Materials Project"}, {"formula": "U13O34", "space_group": "Amm2", "share_of_atoms": 0.261, "formation_energy_eV_per_atom": -3.41, "structure_is_from": "the Materials Project"}], "energy_above_that_mixture_meV_per_atom": 49}, "repeats": [{"of": "relaxation and ground state", "report": ["VASP relaxed LaU₂O₇ again in r²SCAN+U, from our DFT code's structure and magnetic order, with VASP's own PAW files. Our DFT code's values are in brackets.", "It has space group P2_1/m, with a = 6.825 Å (6.836 Å), b = 3.824 Å (3.816 Å), c = 10.663 Å (10.650 Å), β = 101.51° (101.46°), and no atom shifted by more than 0.008 Å within the cell.", "Formation energy: −3.481 eV per atom (−3.477).", "Volume: 13.63 Å³ per atom (13.61).", "Gap: 0.90 eV (0.88).", "Net moment: 1.00 μB per formula unit (1.00).", "Largest site moment: 0.89 μB (0.87).", "VASP's U acts within its atomic spheres, on other orbitals than our DFT code's, so the codes differ more than they would without a U. VASP's fitted energies for U and O were matched to our DFT code's results, so the formation energies agree partly by construction.", "The repeat ended in the magnetic order that it was started in.", "VASP can't search for the lowest filling of the f orbitals, so it was started from the one that our DFT code found, and kept that. Started from free atoms instead, it finds another filling, with a gap of about 0.8 eV, 16 meV per atom higher."], "run_times": {"this_calculation": ["The learned potential PET-OMat, finite-difference Hessian to precondition DFT's relaxation (20 atoms): 14 s on 4 vCPUs (AMD EPYC)."]}}], "notes_on_the_results": {"notes": ["The crystal's relaxation began in space group R-3m with 10 atoms in the primitive cell, and didn't keep that symmetry.", "Through its 8 O, La shares edges with 6 La and 6 U. Through its 8 O, each U shares edges with 3 La and 6 U, and a corner with 1 U.", "The formation energy is relative to double hcp La, uranium's fitted energy and O₂'s fitted energy.", "No other structure of this formula was found to lie lower.", "Occupations of the f shells' natural orbitals, out of 1 for each spin, with U = 1 eV on uranium: U1, majority 0.30, 0.25, 0.20 × 2, 0.12, 0.11, 0.09 and minority 0.30, 0.25, 0.19, 0.18, 0.11 × 2, 0.08; U2, majority 0.98, 0.25, 0.21, 0.14, 0.10, 0.07, 0.06 and minority 0.20, 0.15, 0.12, 0.10, 0.07, 0.05, 0.04. These 5f orbitals are found without spin–orbit coupling, which would mix them, so the real states are combinations of them.", "The electrons with a U may settle in several states, and this is the lowest that a search found in this cell. The orbitals with a U have less symmetry than the starting structure, and the atoms were free to follow.", "The band gap is indirect, from Γ to the zone-boundary point k = (0.5, 0.5, −0.5). Both edges of the gap belong to the majority spin. The least direct gap within one spin lies at Γ. Here k is in the reciprocal axes of the conventional cell."]}, "run_times": {"relaxation_and_ground_state": ["The learned potential PET-OMat, first guess at the structure, which DFT may not use (10 atoms): 9 s on 4 vCPUs (Intel Xeon).", "Our DFT code, r²SCAN+U single point, 10 runs: from 30 s to 1.8 min (both of those: 10 atoms, 100 k-points, spin-polarised) on 4 vCPUs, summing to 10 min.", "Our DFT code, r²SCAN+U single point, 10 runs (spin-polarised, light settings): from 27 s (10 atoms, 240 k-points) to 4.6 min (20 atoms, 120 k-points) on 16 vCPUs, summing to 21 min.", "Our DFT code, r²SCAN+U search for the lowest filling of the orbitals, 3 runs (spin-polarised, light settings): from 37 s (10 atoms, 30 k-points) to 99 s (10 atoms, 25 k-points) on 4 vCPUs (AMD EPYC), summing to 3.1 min.", "Our DFT code, r²SCAN+U relaxation, 9 runs (spin-polarised): from 4.0 min (20 atoms, 150 k-points, 2 steps) to 39 min (20 atoms, 144 k-points, 31 steps) on 16 vCPUs, summing to 1.7 h.", "Our DFT code, r²SCAN+U relaxation, 2 runs (spin-polarised): 5.2 min (20 atoms, 144 k-points, 2 steps) and 72 min (10 atoms, 676 k-points, 22 steps) on 32 vCPUs.", "Our DFT code, r²SCAN+U relaxation, with its SCF unconverged, 2 runs (spin-polarised): 3.1 min (20 atoms, 144 k-points) and 23 min (10 atoms, 676 k-points, 7 steps) on 16 vCPUs (AMD EPYC).", "Our DFT code, r²SCAN+U single point with band energies, 3 runs (20 atoms, spin-polarised): from 51 s (48 k-points, bands at 18 k-points) to 2.4 min (150 k-points, bands at 153 k-points) on 16 vCPUs (AMD EPYC), summing to 4.7 min.", "Our DFT code, r²SCAN+U+SOC single point with band energies, 2 runs (20 atoms, 48 k-points): 4.6 min (bands at 18 k-points) and 25 min (with a search for the band edges over many further k-points) on 16 vCPUs (AMD EPYC).", "Together these used 92 vCPU-hours."]}}